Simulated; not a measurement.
{"formula": "C10H8N2O8", "space_group": "P2_1/c", "property": "spin–orbit splittings at the band edges", "method": {"name": "r²SCAN with spin–orbit coupling", "program": "dft", "known_error": "In our tests on 11 semiconductors with no atom heavier than tellurium, r²SCAN's split-off energies were typically 5% under the measured ones (in Carrier and Wei, arXiv:cond-mat/0403409), while its gaps are usually too narrow, and its spin splittings have had only one test against measurement (Sakano et al., arXiv:1205.3005)."}, "notes": ["The bands, and so the gap, were made self-consistent with spin–orbit coupling, with no atom moved.", "The crystal has an inversion, which with time reversal keeps every level twofold, so no band's spins are split.", "Coordinates of k are in the reciprocal axes of the conventional cell.", "The remaining notes are on the crystal's structure and ground state.", "In a crystal of molecules, the gap in r²SCAN+rVV10 was typically 35 to 45% narrower than by G₀W₀ in our tests."], "structure": {"cell": {"a": 6.757, "b": 10.095, "c": 7.948, "beta": 108.66}, "sites": [["C", "4e", 0.0565, 0.1272, 0.4824], ["C", "4e", 0.1002, 0.6098, 0.9421], ["C", "4e", 0.1532, 0.2482, 0.9473], ["C", "4e", 0.1525, 0.0212, 0.4264], ["C", "4e", 0.3128, 0.075, 0.3548], ["H", "4e", 0.1759, 0.6923, 0.9], ["H", "4e", 0.2491, 0.5255, 0.43], ["H", "4e", 0.3976, 0.5784, 0.3295], ["H", "4e", 0.526, 0.1617, 0.9152], ["O", "4e", 0.1137, 0.1339, 0.972], ["O", "4e", 0.3193, 0.605, 0.4082], ["O", "4e", 0.4182, 0.2047, 0.8087], ["O", "4e", 0.4282, 0.0169, 0.2901], ["N", "4e", 0.307, 0.211, 0.3767]], "relaxed_in": "r²SCAN+rVV10", "starting_structure": "a measured one from the Crystallography Open Database"}, "values": {"r²SCAN_gap_without_the_coupling_eV": 2.07, "r²SCAN_gap_with_the_coupling_eV": 2.07, "valence_top_at": "zone-boundary point k = (0.5, 0, 0)", "conduction_bottom_at": "Γ", "valence_spin_splitting_meV": 0, "valence_spin_splitting_coefficient_α_eV_Å": 0, "conduction_spin_splitting_meV": 0, "conduction_spin_splitting_coefficient_α_eV_Å": 0}, "ground_state": {"method": "r²SCAN+rVV10", "program": "dft", "energy_above_hull_meV_per_atom": 277, "magnetic_order": "none"}, "notes_on_the_results": {"notes": ["Without the coupling, neither edge is a threefold level that lies clear of the other bands, so no split-off energy is given.", "The remaining notes are on the crystal's structure and ground state.", "Its volume ends 6% smaller than in the measured structure from which it began. The calculation leaves out thermal and zero-point expansion."]}, "run_times": {"this_property": ["r²SCAN single point, 2 runs (56 atoms): 5 s (20 k-points) and 13 s (90 k-points) on 16 vCPUs (AMD EPYC).", "r²SCAN single point with band energies, 2 runs (56 atoms, 20 k-points): 8 s (bands at 18 k-points) and 13 s (bands at 60 k-points) on 16 vCPUs (AMD EPYC).", "r²SCAN+SOC single point with band energies (56 atoms, 20 k-points, with a search for the band edges over many further k-points): 16 s on 16 vCPUs (AMD EPYC).", "Together these used 15 vCPU-minutes."]}}